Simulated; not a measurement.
{"formula": "Li9Al4Sn5", "space_group": "P-3m1", "property": "plasma frequency and Fermi velocity", "method": {"name": "r²SCAN", "program": "The DFT code and BoltzTraP2 26.3.1", "known_error": "In our tests on 28 metals, its plasma frequencies missed the measured ones by 13% in the median and were mostly too high, most of all in the magnets Fe and FeSn, at 1.7 and 2.6 times the measured."}, "notes": ["BoltzTraP2 interpolated the bands from 181 irreducible k-points. The sums over the Fermi surface are at 300 K, without spin–orbit coupling. The plasma frequency is Drude's, unscreened. All electrons are taken to have one mean free path λ, which isn't calculated. Correlations that make electrons heavier are left out."], "values": {"plasma_frequency_eV": 3.36, "rms_fermi_velocity_1e5_m_per_s": 6.38, "resistivity_times_mean_free_path_1e-16_ohm_m2": 29.1, "lowest_plasma_frequency_eV": 3.11, "highest_plasma_frequency_eV": 3.48, "resistivity_times_mean_free_path_along_best_axis_1e-16_ohm_m2": 28.0, "resistivity_times_mean_free_path_along_worst_axis_1e-16_ohm_m2": 31.5}, "structure": {"cell": {"a": 4.646, "c": 18.578}, "sites": [["Li", "1a", 0, 0, 0], ["Li", "2c", 0, 0, 0.1627], ["Li", "2d", "1/3", "2/3", 0.2334], ["Li", "2d", "1/3", "2/3", 0.4112], ["Li", "2d", "1/3", "2/3", 0.5548], ["Al", "2c", 0, 0, 0.3421], ["Al", "2d", "1/3", "2/3", 0.0612], ["Sn", "1b", 0, 0, 0.5], ["Sn", "2d", "1/3", "2/3", 0.7142], ["Sn", "2d", "1/3", "2/3", 0.9067]], "relaxed_in": "r²SCAN", "starting_structure": "a calculated one from the Open Quantum Materials Database"}, "ground_state": {"method": "r²SCAN", "program": "dft", "energy_above_hull_meV_per_atom": 112, "magnetic_order": "none"}, "notes_on_the_results": {"notes": ["The plasma frequency is 3.48 eV in the ab plane and 3.11 along c, with a root mean square of 3.36. On their own k-mesh, these sums have 0.20 states per eV and atom at the Fermi level.", "The resistivity times λ is 28.0 × 10⁻¹⁶ Ω m² in the ab plane and 31.5 along c, with a harmonic mean of 29.1."]}, "run_times": {"this_property": ["r²SCAN single point with band energies, 5 runs (18 atoms, 225 k-points): from 12 s (bands at 88 k-points) to 37 s (bands at 320 k-points) on 16 vCPUs (AMD EPYC), summing to 1.9 min.", "BoltzTraP2, band interpolation and Boltzmann transport, 3 runs (18 atoms, 9 bands): from 6 s (36 irreducible k-points) to 11 s (181 irreducible k-points) on 4 vCPUs (AMD EPYC), summing to 24 s.", "Together these used 32 vCPU-minutes."]}}